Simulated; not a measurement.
{"formula": "ScZnGa6", "space_group": "Cmmm", "property": "Bader charges", "method": {"name": "r²SCAN, with Bader's analysis of the density", "program": "our DFT code", "known_error": "In our tests on over 100 crystals, our DFT code's and VASP's mean charges of an element differed by 0.01 e in the median, and by about 0.3 e at most, in perchlorates, where our DFT code's match a calculation with all the electrons."}, "notes": ["Sites are numbered by element in the order of the structure's list, and are given only where an element's atoms differ by 0.05 e or more.", "A Bader charge is not an oxidation state: in a salt it's usually smaller, and in an alloy it also counts how the atoms share the space.", "Our own script averages the atoms' charges, and gives any maximum of the density on a bond between two like atoms of a non-metal or metalloid to those atoms.", "Electrons between the atoms, as in an electride, count as an atom's unless the density has a maximum there."], "structure": {"cell": {"a": 6.304, "b": 10.157, "c": 4.365}, "sites": [["Sc", "2a", 0, 0, 0], ["Zn", "2b", 0.5, 0, 0], ["Ga", "4e", 0.25, 0.25, 0], ["Ga", "4h", 0.2941, 0, 0.5], ["Ga", "4j", 0, 0.2019, 0.5]], "relaxed_in": "r²SCAN", "starting_structure": "a calculated one from the Alexandria database"}, "values": {"mean_charges_e": {"Sc": 1.43, "Zn": -0.08, "Ga": -0.23}, "charges_of_unlike_sites_e": {"Ga1": -0.18, "Ga2": -0.27, "Ga3": -0.23}, "mean_basin_volumes_Å3": {"Sc": 11.6, "Zn": 16.2, "Ga": 18.7}}, "ground_state": {"method": "r²SCAN", "program": "our DFT code", "energy_above_hull_meV_per_atom": 121, "magnetic_order": "none"}, "run_times": {"this_property": ["Our DFT code, r²SCAN single point with Bader charges (8 atoms, 648 k-points): 37 s on 4 vCPUs (Intel Xeon)."]}}